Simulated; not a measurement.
{"formula": "Ni2NbIn", "space_group": "Fm-3m", "property": "orbital make-up of the electronic states", "method": {"name": "r²SCAN, with Löwdin's projections of the states", "program": "our DFT code", "known_error": "In our tests on 61 crystals, our DFT code and VASP agreed within 0.05 eV on a centre and 1 point on a share nine times in ten, but another choice of orbitals often changes a share by 10 to 60% of itself, and typically moves a centre by 0.1 eV, or by 0.3 for an early metal's d and 0.7 for a metal's p."}, "notes": ["Our DFT code projects the states on free atoms' orbitals, made orthogonal by Löwdin's method, and our own script averages over energy, so counts and shares are approximate.", "A shell's centre is the mean energy of the middle 80% of its filled states, over all its element's atoms, and its marks are the means around their 10% and 90% points. Its count includes its share of the bonds, so a formally empty shell has one too.", "Energies are from the Fermi level, and states are counted down to −12 eV, or −17 for Nb 4d, In 5s and In 5p. A shell may have gaps between its marks, so its centre is a mean and needn't be a level. Weight in a distant band can pull a mark far out, and the centre too.", "Densities of states are of both spins, and are converged to about 5%, except beside narrow peaks and in dips. Those at the Fermi level are averaged over about 0.1 eV, so beside a steep edge they take in its tail.", "The rest of the states lies in shells that aren't named, such as most elements' outer s, or in no orbital, as between the atoms. Most metals' empty p shells aren't projected on, so their neighbours' counts and shares take in part of that weight.", "These states are calculated without spin–orbit coupling, which would split In 5p."], "structure": {"cell": {"a": 6.139}, "sites": [["Ni", "8c", 0.25, 0.25, 0.25], ["Nb", "4a", 0, 0, 0], ["In", "4b", 0.5, 0.5, 0.5]], "relaxed_in": "r²SCAN", "starting_structure": "a calculated one from the Alexandria database"}, "values": {"filled_shells": {"Ni 3d": {"electrons_per_atom": 8.9, "centre_eV": -2.05, "lower_mark_eV": -3.3, "upper_mark_eV": -0.7}, "Nb 4d": {"electrons_per_atom": 4.4, "centre_eV": -2.83, "lower_mark_eV": -5.4, "upper_mark_eV": -0.4}, "In 5s": {"electrons_per_atom": 1.1, "centre_eV": -7.15, "lower_mark_eV": -8.7, "upper_mark_eV": -3.7}, "In 5p": {"electrons_per_atom": 2.6, "centre_eV": -3.57, "lower_mark_eV": -6.0, "upper_mark_eV": -1.0}}, "states_at_the_fermi_level_per_eV_per_atom": 0.54, "mean_states_per_eV_per_atom_in_ranges_from_the_fermi_level": {"−1.5 to 0 eV": 0.85, "−0.3 to 0 eV": 0.9, "0 to 0.3 eV": 0.39, "0 to 1.5 eV": 0.77}, "shares_at_the_fermi_level_percent": {"Ni 3d": 51, "Nb 4d": 36, "In 5p": 8, "the rest": 4}, "states_at_the_fermi_level_per_eV_per_atom_of_its_element": {"Ni 3d": 0.55, "Nb 4d": 0.79, "In 5s": 0.009, "In 5p": 0.18}}, "ground_state": {"method": "r²SCAN", "program": "our DFT code", "energy_above_hull_meV_per_atom": 51, "magnetic_order": "none"}, "notes_on_the_results": {"notes": ["Within 1.5 eV of the Fermi level the density of states, per eV and atom and averaged over about 0.1 eV, is highest (2.33) at the lower end of that range. Within 1.5 eV of the Fermi level it is lowest (0.16) at −1.10 eV."]}, "run_times": {"this_property": ["Our DFT code, r²SCAN single point with density of states (4 atoms, 10×10×10 k-mesh, 19×19×19 k-mesh for the density of states): 13 s on 4 vCPUs (AMD EPYC)."]}}